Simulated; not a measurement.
{"formula": "Sc2TiO5", "space_group": "Cmcm", "property": "band gap", "method": {"name": "HSE06, without phonons or spin–orbit coupling, but for the values that name the coupling", "program": "dft"}, "notes": ["HSE06's band edges were sought on its k-mesh, at points where the ground state's bands lie at or near their edges, and where its own levels pointed to a narrower gap. So a place that symmetry doesn't fix is usually taken from those bands, and is only rough.", "Coordinates of k are in the reciprocal axes of the conventional cell."], "caution": "The crystal's structure or ground state is in some doubt; see the notes after the results.", "values": {"band_gap_eV": 4.92, "gap_type": "indirect", "valence_top_at": "near k = (0.29, 0, 0)", "conduction_bottom_at": "near k = (0, 0.11, 0)", "least_direct_gap_eV": 5.01, "least_direct_gap_at": "near k = (0.36, 0, 0)", "band_gap_with_spin_orbit_eV": 4.92}, "structure": {"cell": {"a": 3.872, "b": 10.256, "c": 10.063}, "sites": [["Sc", "8f", 0, 0.142, 0.0649], ["Ti", "4c", 0, 0.8222, 0.25], ["O", "4c", 0, 0.2634, 0.25], ["O", "8f", 0, 0.0488, 0.6205], ["O", "8f", 0, 0.2993, 0.5838]], "relaxed_in": "r²SCAN", "starting_structure": "a calculated one from the Open Quantum Materials Database"}, "ground_state": {"method": "r²SCAN", "program": "dft", "energy_above_hull_meV_per_atom": 7, "band_gap_eV": 3.62, "magnetic_order": "none"}, "notes_on_the_results": {"notes": ["Spin–orbit coupling doesn't change the gap in r²SCAN on this structure, and so is taken not to change HSE06's.", "The remaining notes are on the crystal's structure and ground state.", "The crystal lies 7 meV per atom above another structure of this formula, one from the Materials Project in space group Cmc2_1."], "on_the_method": {"known_error": "In our tests on 35 oxides of early transition metals to which it gave over 4 eV, HSE06's gap was always wider than the measured one, mostly an edge of absorption, by 1.0 eV on average."}}, "run_times": {"this_property": ["HSE06 single point with band energies (16 atoms, 24 k-points, bands at 5 k-points): 18 s on 16 vCPUs (AMD EPYC).", "r²SCAN+SOC single point with band energies (16 atoms, 48 k-points, with a search for the band edges over many further k-points): 12 s on 16 vCPUs (AMD EPYC).", "Together these used 8.0 vCPU-minutes.", "Of these, the runs added for a study of the band edges with spin–orbit coupling (methods run: r²SCAN+SOC) used 3.2 vCPU-minutes.", "A calculation may also rest on runs that weren't added for it."]}}